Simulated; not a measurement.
{"formula": "AlP3N3Cl9", "space_group": "Pmn2_1", "property": "electric field gradients and quadrupole couplings", "method": {"name": "r²SCAN+rVV10", "program": "dft", "known_error": "In our tests on 74 crystals, 83 quadrupole couplings of various elements lay typically 10% from the measured ones, and within 25% four times in five, though small ones can be far off."}, "notes": ["The gradients are for atoms at rest. Vzz is the tensor's principal value of largest size. A coupling is the size of eQVzz/h, for the isotope's tabulated quadrupole moment Q (Stone, IAEA, INDC(NDS)-0833, 2021). A site's number counts its element's sites in the structure's order.", "The remaining notes are on the crystal's structure and ground state.", "In a crystal of molecules, the gap in r²SCAN+rVV10 was typically 35 to 45% narrower than by G₀W₀ in our tests."], "caution": "Some of these results are doubtful; see the notes after them.", "values": {"sites": {"Al1": {"Vzz_1e21_V_per_m2": 1.83, "asymmetry": 0.2, "isotope": "27Al", "quadrupole_coupling_size_MHz": 6.48, "highest_NQR_line_MHz": 1.93}, "Al2": {"Vzz_1e21_V_per_m2": 1.49, "asymmetry": 0.52, "isotope": "27Al", "quadrupole_coupling_size_MHz": 5.28, "highest_NQR_line_MHz": 1.51}, "P1": {"Vzz_1e21_V_per_m2": 4.45, "asymmetry": 0.76}, "P2": {"Vzz_1e21_V_per_m2": 4.21, "asymmetry": 0.73}, "P3": {"Vzz_1e21_V_per_m2": -4.59, "asymmetry": 0.6}, "P4": {"Vzz_1e21_V_per_m2": -4.37, "asymmetry": 0.62}, "N1": {"Vzz_1e21_V_per_m2": -6.48, "asymmetry": 0.86, "isotope": "14N", "quadrupole_coupling_size_MHz": 3.2, "highest_NQR_line_MHz": 3.09}, "N2": {"Vzz_1e21_V_per_m2": -6.63, "asymmetry": 0.82, "isotope": "14N", "quadrupole_coupling_size_MHz": 3.28, "highest_NQR_line_MHz": 3.13}, "N3": {"Vzz_1e21_V_per_m2": 6.05, "asymmetry": 0.38, "isotope": "14N", "quadrupole_coupling_size_MHz": 2.99, "highest_NQR_line_MHz": 2.53}, "N4": {"Vzz_1e21_V_per_m2": 6.03, "asymmetry": 0.24, "isotope": "14N", "quadrupole_coupling_size_MHz": 2.98, "highest_NQR_line_MHz": 2.41}, "Cl1": {"Vzz_1e21_V_per_m2": 11.6, "asymmetry": 0.02, "Vzz_axis": "towards a neighbouring Al", "isotope": "35Cl", "quadrupole_coupling_size_MHz": 22.8, "highest_NQR_line_MHz": 11.4}, "Cl2": {"Vzz_1e21_V_per_m2": 30.1, "asymmetry": 0.02, "Vzz_axis": "towards a neighbouring P", "isotope": "35Cl", "quadrupole_coupling_size_MHz": 59.4, "highest_NQR_line_MHz": 29.7}, "Cl3": {"Vzz_1e21_V_per_m2": 29.2, "asymmetry": 0.01, "Vzz_axis": "towards a neighbouring P", "isotope": "35Cl", "quadrupole_coupling_size_MHz": 57.7, "highest_NQR_line_MHz": 28.9}, "Cl4": {"Vzz_1e21_V_per_m2": 28.4, "asymmetry": 0.02, "Vzz_axis": "towards a neighbouring P", "isotope": "35Cl", "quadrupole_coupling_size_MHz": 56.1, "highest_NQR_line_MHz": 28.0}, "Cl5": {"Vzz_1e21_V_per_m2": 29.3, "asymmetry": 0.02, "Vzz_axis": "towards a neighbouring P", "isotope": "35Cl", "quadrupole_coupling_size_MHz": 57.8, "highest_NQR_line_MHz": 28.9}, "Cl6": {"Vzz_1e21_V_per_m2": 12.2, "asymmetry": 0.01, "Vzz_axis": "towards a neighbouring Al", "isotope": "35Cl", "quadrupole_coupling_size_MHz": 24.1, "highest_NQR_line_MHz": 12.1}, "Cl7": {"Vzz_1e21_V_per_m2": 11.6, "asymmetry": 0.12, "Vzz_axis": "towards a neighbouring Al", "isotope": "35Cl", "quadrupole_coupling_size_MHz": 23.0, "highest_NQR_line_MHz": 11.5}, "Cl8": {"Vzz_1e21_V_per_m2": 12.4, "asymmetry": 0.15, "Vzz_axis": "towards a neighbouring Al", "isotope": "35Cl", "quadrupole_coupling_size_MHz": 24.5, "highest_NQR_line_MHz": 12.3}, "Cl9": {"Vzz_1e21_V_per_m2": 29.5, "asymmetry": 0.06, "Vzz_axis": "towards a neighbouring P", "isotope": "35Cl", "quadrupole_coupling_size_MHz": 58.2, "highest_NQR_line_MHz": 29.1}, "Cl10": {"Vzz_1e21_V_per_m2": 29.7, "asymmetry": 0.05, "Vzz_axis": "towards a neighbouring P", "isotope": "35Cl", "quadrupole_coupling_size_MHz": 58.8, "highest_NQR_line_MHz": 29.4}, "Cl11": {"Vzz_1e21_V_per_m2": 30.1, "asymmetry": 0.03, "Vzz_axis": "towards a neighbouring P", "isotope": "35Cl", "quadrupole_coupling_size_MHz": 59.5, "highest_NQR_line_MHz": 29.7}, "Cl12": {"Vzz_1e21_V_per_m2": 30.6, "asymmetry": 0.08, "Vzz_axis": "towards a neighbouring P", "isotope": "35Cl", "quadrupole_coupling_size_MHz": 60.4, "highest_NQR_line_MHz": 30.2}}}, "structure": {"cell": {"a": 11.934, "b": 11.636, "c": 10.748}, "sites": [["Al", "2a", 0, 0.0981, 0], ["Al", "2a", 0, 0.3448, 0.4678], ["P", "2a", 0, 0.5289, 0.03], ["P", "2a", 0, 0.8394, 0.6067], ["P", "4b", 0.1186, 0.4722, 0.2437], ["P", "4b", 0.119, 0.9827, 0.7678], ["N", "2a", 0, 0.0162, 0.8381], ["N", "2a", 0, 0.4321, 0.3111], ["N", "4b", 0.1118, 0.4985, 0.1014], ["N", "4b", 0.112, 0.8872, 0.6657], ["Cl", "2a", 0, 0.1698, 0.4134], ["Cl", "2a", 0, 0.4554, 0.8643], ["Cl", "2a", 0, 0.6685, 0.6186], ["Cl", "2a", 0, 0.6979, 0.9898], ["Cl", "2a", 0, 0.867, 0.4241], ["Cl", "2a", 0, 0.9643, 0.1342], ["Cl", "4b", 0.1434, 0.393, 0.5717], ["Cl", "4b", 0.1454, 0.2022, 0.0065], ["Cl", "4b", 0.1776, 0.6077, 0.3371], ["Cl", "4b", 0.1837, 0.1261, 0.6974], ["Cl", "4b", 0.2266, 0.934, 0.8972], ["Cl", "4b", 0.2304, 0.3502, 0.2724]], "relaxed_in": "r²SCAN+rVV10", "starting_structure": "a measured one from the Crystallography Open Database"}, "ground_state": {"method": "r²SCAN+rVV10", "program": "dft", "energy_above_hull_meV_per_atom": 16, "magnetic_order": "none"}, "notes_on_the_results": {"notes": ["By Löwdin's projections, Cl11's p orbital along the axis of Vzz holds 1.38 electrons, and the two across it 1.90 each on average; Cl12's p orbital along the axis of Vzz holds 1.38 electrons, and the two across it 1.90 each on average; Cl2's p orbital along the axis of Vzz holds 1.39 electrons, and the two across it 1.91 each on average. These counts move charge from anions to cations, so they compare only between sites with like neighbours, and to about 0.03 electron. In our tests such counts followed large changes of a gradient, but not always those of about 10%.", "Where the asymmetry is near 1, Vzz's sign and axis say little."]}, "run_times": {"this_property": ["r²SCAN+rVV10 single point with electric field gradients (64 atoms, 36 k-points): 72 s on 16 vCPUs (Intel Xeon).", "r²SCAN+rVV10 single point (64 atoms, 36 k-points): 1.9 min on 16 vCPUs (Intel Xeon).", "Together these used 50 vCPU-minutes."]}}